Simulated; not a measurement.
{"material": "A free film of tetragonal (P4₂/nmc) Hf0.5Zr0.5O2 with (101) faces, 6 layers of cations thick, at its crystal's own lattice, bare, doped with 1 × (1 La for Hf and 1 interstitial H) in the cell", "series": ["A free film of a compound in the phase tetragonal (P4₂/nmc) with (101) faces, 6 layers of cations thick, at its crystal's own lattice, bare, doped with 1 × (1 La for the host's cation and 1 interstitial H) in the cell. What changes is the compound.", "A free film of Hf0.5Zr0.5O2, 6 layers of cations thick, with 4 in each, at its crystal's own lattice, doped with 1 × (1 La for Hf and 1 interstitial H) in the cell. What changes is the phase and its face.", "A free film of tetragonal (P4₂/nmc) Hf0.5Zr0.5O2 with (101) faces, 6 layers of cations thick, at its crystal's own lattice, bare, doped with 1 × (a dopant's neutral group) in the cell. What changes is the dopant.", "A free film of tetragonal (P4₂/nmc) Hf0.5Zr0.5O2 with (101) faces, 6 layers of cations thick, at its crystal's own lattice, with both faces ended alike, doped with 1 × (1 La for Hf and 1 interstitial H) in the cell. What changes is the ending."], "method": "Plane-wave PAW DFT in VASP 6.6.1, with static nuclei and a 600 eV cutoff, on a neutral periodic film of Zr12Hf11LaO48H with 14 Å of vacuum and a dipole correction. It was cut from the crystal's r²SCAN+rVV10 structure (indexed on a cell of 3.580, 3.580 and 5.181 Å at 90.0°, 90.0° and 90.0°), with a face of 7.159 × 7.243 Å at 60.4°. Hf and Zr fill alternate planes, which cross the film. Energies are on a 1×2 k-mesh that is shifted off Γ. Levels are on a 2×2 one with Γ, which can miss a band's edge, and so are HSE06's energies, as differences from r²SCAN+rVV10's. One-shot HSE06 is HSE06's energy and levels on r²SCAN+rVV10's orbitals, without self-consistency. There is no vibrational energy, substrate or electrode. The cell has 24 cation sites, 4 in each layer, so the dopants aren't dilute. At each depth the learned potential PET-MAD, with an electrostatic term of ours, searched their sites and surroundings, from the undoped film's r²SCAN+rVV10 structure. The dopants stay in the named layers of cations, or for an anion beside them, and anything that only balances their charge may lie about a layer further. The middle is only 2 layers under a face's, so it isn't the bulk. It is both central layers, which dopants may share, so the sign of the vacuum's step there can depend on which the search took. A dopant may also take a Zr's place, and that Zr then takes a nearby Hf's in its layer. r²SCAN+rVV10 relaxed the lowest few, with every atom free and steps from PET-MAD, and the other functionals' values are single points on the lowest that keeps the phase, or failing that the lowest. For the solution energy the undoped film takes up 1 cation of hexagonal La2O3 and 0.5 H2O and gives off 1 cation of monoclinic HfO2, with molecules as free ones at 0 K. By our own mark, a doped film keeps its phase if the bonds of the half of its cations that lie furthest from the dopants are, as vectors, within 0.16 Å of the undoped film's on average.", "known_errors": ["r²SCAN+rVV10's segregation energies, against 4 estimated from annealed surfaces (Y in ZrO2 and Al2O3, Ca in MgO and Mg in Al2O3): 143% off on average (our mark is 50%), and 3 are too large in size; 4 of 4 have the right sign. This missed our marks. Their trends across dopants, and the solution energies, are unchecked.", "The crystals' ionisation energies in HSE06, one-shot or self-consistent, against 9 from photoemission on oxides and GaN: 7% off on average (our mark is 10%), and 3 are too large in size; the changes between them are 71% off (mark 50%), and 24 of 27 go the right way. This missed our marks.", "A search with twice the effort, from another seed, found a lower form, by over 0.05 eV a cell, in 3 of 35 of the dopants' depths that keep their phase. The largest gain was 1.05 eV a cell, or 70% of their mean solution energy.", "In PBEsol, Quantum ESPRESSO's energies for each area differ from VASP's by 1.1% on average, in 82 of our bare films.", "On average over the 306 of our bare Hf0.5Zr0.5O2 films that had both, one-shot HSE06 differs from self-consistent HSE06 by 0.2% in the energy for each area, +0.05 eV (+0.6%) in the ionisation energy and +0.13 eV (+2.4%) in the gap.", "A dopant's own empty level may be further off. One-shot gaps are wider than self-consistent ones by 10% in TiO2, 32% in CeO2, and within 5% of them in our other compounds that had both.", "A doped film often has several nearly tied forms, and which is lowest can change the vacuum's step by 1 eV, or as much as its whole size."], "doubts": ["Some of these results are doubtful; see the notes after them."], "thickness_at_the_crystal's_density_nm": 1.77, "segregation_energy_eV_per_La": {"about": "The film's energy with the dopants there, over that with them in its middle.", "in the top layer": {"r²SCAN+rVV10": -2.703, "r²SCAN": -2.576, "PBEsol": -2.46, "LDA": -2.727, "one-shot HSE06": -2.577, "methods_agree_on_the_sign": "yes"}, "in the second layer": {"r²SCAN+rVV10": -0.36, "r²SCAN": -0.34, "PBEsol": -0.437, "LDA": -0.555, "one-shot HSE06": -0.41, "methods_agree_on_the_sign": "yes"}}, "about_the_edges": "Against the vacuum beside each face. The film's own edges are its last filled and first empty levels, wherever in the film they lie.", "the_undoped_film's_own_edges_eV": {"r²SCAN+rVV10": {"top": {"ionisation_energy": 7.13, "electron_affinity": 2.75}, "bottom": {"ionisation_energy": 7.14, "electron_affinity": 2.77}, "gap": 4.37}, "one-shot HSE06": {"top": {"ionisation_energy": 7.87, "electron_affinity": 2.24}, "bottom": {"ionisation_energy": 7.89, "electron_affinity": 2.26}, "gap": 5.63}}, "about_the_sites": "Coordinations are Hoppe's effective ones, with their weighted bond lengths, and charges are Bader's.", "with_the_dopants": {"in the top layer": {"search": "PET-MAD relaxed 576 starts, of which 20 left the phase, and r²SCAN+rVV10 relaxed 3. Of PET-MAD's starts, 4 came from the forms that like dopants or hosts take. The others ended +0.00 and +0.24 eV from this one.", "r²SCAN+rVV10_change_in_the_bonds_far_from_them_A": 0.01, "that_change_in_each_layer_from_the_top_A": [0.37, 0.12, 0.05, 0.02, 0.01, 0.01], "solution_energy_eV_per_La": {"r²SCAN+rVV10": -2.504, "r²SCAN": -2.416, "PBEsol": -2.348, "LDA": -2.672, "one-shot HSE06": -2.402, "methods_agree_on_the_sign": "yes"}, "change_from_the_undoped_film_in_the_top's_vacuum_over_the_bottom's_eV": {"r²SCAN+rVV10": -1.23, "r²SCAN": -1.22, "PBEsol": -1.2, "LDA": -1.24}, "the_film's_own_edges_eV": {"r²SCAN+rVV10": {"top": {"ionisation_energy": 5.9, "electron_affinity": 1.57}, "bottom": {"ionisation_energy": 7.15, "electron_affinity": 2.81}, "gap": 4.33}, "one-shot HSE06": {"top": {"ionisation_energy": 6.65, "electron_affinity": 1.04}, "bottom": {"ionisation_energy": 7.89, "electron_affinity": 2.29}, "gap": 5.6}}, "r²SCAN+rVV10_sites": [{"what": "La", "depth_under_the_top_layer_A": -0.3, "coordination": 6.9, "bond_A": 2.461, "bader_charge_e": 2.19}, {"what": "H", "depth_under_the_top_layer_A": -2.12, "distances_to_those_before_A": [3.75]}]}, "in the second layer": {"search": "PET-MAD relaxed 576 starts, of which 82 left the phase, and r²SCAN+rVV10 relaxed 4. Of PET-MAD's starts, 4 came from the forms that like dopants or hosts take. The others ended -0.06 (out of the phase), +0.11 and +0.12 eV from this one.", "r²SCAN+rVV10_change_in_the_bonds_far_from_them_A": 0.03, "that_change_in_each_layer_from_the_top_A": [0.58, 0.46, 0.15, 0.04, 0.02, 0.01], "solution_energy_eV_per_La": {"r²SCAN+rVV10": -0.161, "r²SCAN": -0.18, "PBEsol": -0.325, "LDA": -0.5, "one-shot HSE06": -0.235, "methods_agree_on_the_sign": "yes"}, "change_from_the_undoped_film_in_the_top's_vacuum_over_the_bottom's_eV": {"r²SCAN+rVV10": 0.02, "r²SCAN": 0.03, "PBEsol": 0.02, "LDA": 0.02}, "the_film's_own_edges_eV": {"r²SCAN+rVV10": {"top": {"ionisation_energy": 7.09, "electron_affinity": 3.01}, "bottom": {"ionisation_energy": 7.08, "electron_affinity": 3.01}, "gap": 4.08}, "one-shot HSE06": {"top": {"ionisation_energy": 7.85, "electron_affinity": 2.53}, "bottom": {"ionisation_energy": 7.84, "electron_affinity": 2.53}, "gap": 5.31}}, "r²SCAN+rVV10_sites": [{"what": "La", "depth_under_the_top_layer_A": 2.99, "coordination": 7.8, "bond_A": 2.451, "bader_charge_e": 2.16}, {"what": "H", "depth_under_the_top_layer_A": 0.96, "distances_to_those_before_A": [3.62]}]}, "in the middle": {"search": "PET-MAD relaxed 628 starts, of which 500 left the phase, and r²SCAN+rVV10 relaxed 5. Of PET-MAD's starts, 8 came from the forms that like dopants or hosts take. The others ended -0.04 (out of the phase), +0.29, +0.31 and +0.40 eV from this one.", "r²SCAN+rVV10_change_in_the_bonds_far_from_them_A": 0.13, "that_change_in_each_layer_from_the_top_A": [0.32, 0.28, 0.35, 0.16, 0.05, 0.03], "solution_energy_eV_per_La": {"r²SCAN+rVV10": 0.199, "r²SCAN": 0.16, "PBEsol": 0.112, "LDA": 0.055, "one-shot HSE06": 0.175, "methods_agree_on_the_sign": "yes"}, "change_from_the_undoped_film_in_the_top's_vacuum_over_the_bottom's_eV": {"r²SCAN+rVV10": -0.36, "r²SCAN": -0.35, "PBEsol": -0.32, "LDA": -0.33}, "the_film's_own_edges_eV": {"r²SCAN+rVV10": {"top": {"ionisation_energy": 6.76, "electron_affinity": 2.7}, "bottom": {"ionisation_energy": 7.14, "electron_affinity": 3.08}, "gap": 4.06}, "one-shot HSE06": {"top": {"ionisation_energy": 7.51, "electron_affinity": 2.19}, "bottom": {"ionisation_energy": 7.88, "electron_affinity": 2.56}, "gap": 5.32}}, "r²SCAN+rVV10_sites": [{"what": "La", "depth_under_the_top_layer_A": 6.06, "coordination": 7.8, "bond_A": 2.439, "bader_charge_e": 2.15}, {"what": "H", "depth_under_the_top_layer_A": 7.44, "distances_to_those_before_A": [2.99]}]}}, "r²SCAN+rVV10_structure_with_the_dopants_in_the_top_layer": {"cell_A": [[7.159, 0.0, 0.0], [3.58, 6.297, 0.0], [0.0, 0.0, 31.7]], "fractional_positions": {"H": "0.6951 0.6088 0.7788", "O": "0.6708 0.6574 0.7501; 0.5769 0.2846 0.7389; 0.1372 0.2846 0.7389; 0.1448 0.7091 0.7361; 0.3318 0.9121 0.6958; 0.7548 0.9123 0.6958; 0.7842 0.4303 0.6830; 0.2936 0.4117 0.6804; 0.9561 0.6166 0.6430; 0.4258 0.6167 0.6430; 0.9729 0.0529 0.6418; 0.4597 0.0791 0.6373; 0.6151 0.2847 0.5988; 0.0989 0.2847 0.5988; 0.6369 0.7250 0.5924; 0.1320 0.7346 0.5885; 0.7644 0.9502 0.5534; 0.2840 0.9502 0.5534; 0.3063 0.3859 0.5454; 0.8005 0.3974 0.5425; 0.4376 0.6172 0.5066; 0.9437 0.6173 0.5066; 0.9741 0.0504 0.4985; 0.4738 0.0511 0.4971; 0.1072 0.2764 0.4602; 0.6149 0.2764 0.4602; 0.6433 0.7119 0.4524; 0.1405 0.7175 0.4509; 0.2802 0.9413 0.4142; 0.7772 0.9412 0.4142; 0.3115 0.3754 0.4052; 0.8110 0.3767 0.4045; 0.4479 0.5999 0.3672; 0.9508 0.5998 0.3672; 0.9788 0.0409 0.3599; 0.4773 0.0440 0.3589; 0.6170 0.2664 0.3204; 0.1151 0.2663 0.3204; 0.6464 0.7060 0.3127; 0.1460 0.7064 0.3125; 0.2868 0.9267 0.2761; 0.7849 0.9270 0.2761; 0.3149 0.3685 0.2686; 0.8139 0.3703 0.2681; 0.9530 0.5934 0.2274; 0.4521 0.5933 0.2274; 0.9804 0.0384 0.2214; 0.4799 0.0386 0.2212", "La": "0.9559 0.0869 0.7216", "Zr": "0.4500 0.5825 0.7093; 0.9662 0.5824 0.7093; 0.7884 0.9226 0.6194; 0.2878 0.9226 0.6194; 0.1233 0.2486 0.5259; 0.6265 0.2487 0.5258; 0.9608 0.5757 0.4331; 0.4619 0.5757 0.4330; 0.2987 0.9014 0.3410; 0.7987 0.9014 0.3410; 0.6362 0.2253 0.2500; 0.1365 0.2249 0.2500", "Hf": "0.4361 0.1266 0.7078; 0.7855 0.4275 0.6188; 0.2838 0.4310 0.6144; 0.6228 0.7529 0.5259; 0.1226 0.7534 0.5242; 0.4598 0.0791 0.4325; 0.9593 0.0799 0.4322; 0.2959 0.4066 0.3392; 0.7956 0.4073 0.3389; 0.6295 0.7396 0.2475; 0.1297 0.7392 0.2474"}}, "notes_on_the_results": {"doubts": ["The film with the dopants in the second layer is only metastable. Another, in which the bonds far from them change by 0.47 Å, lies 0.06 eV a cell lower in r²SCAN+rVV10. No barrier towards the lower film was calculated, so this one may only rest on a shoulder on the way there.", "The film with the dopants in the middle is only metastable. Another, in which the bonds far from them change by 0.30 Å, lies 0.04 eV a cell lower in r²SCAN+rVV10. No barrier towards the lower film was calculated, so this one may only rest on a shoulder on the way there.", "With the dopants in the middle, the bonds of a face's layer change by 0.32 Å, though the film passes our mark, so the values that count from it include that rearrangement.", "The undoped film may have such a lower form too, whether or not its own record has found one, so this doesn't show that the dopants cause it."]}, "run_times": ["a crystal's r²SCAN+rVV10 relaxation in VASP, with steps from PET-MAD, 2 runs (12 atoms): 246 to 473 s each on 16 vCPUs (AMD EPYC).", "a search of the faces with the learned potential PET-MAD, 2 runs (72 atoms): 333 to 535 s each on 16 vCPUs (AMD EPYC).", "a film's r²SCAN+rVV10 relaxation in VASP, with steps from PET-MAD, 26 runs (72 to 73 atoms): 633 to 3,677 s each on 16 vCPUs (AMD EPYC, Intel Xeon).", "a search of the dopants' sites with the learned potential PET-MAD, 12 runs (73 atoms): 276 to 1,173 s each on 32 vCPUs (AMD EPYC, Intel Xeon).", "a search of the dopants' sites with the learned potential PET-MAD, 8 runs (73 atoms): 33 to 183 s each on 8 vCPUs (AMD EPYC, Intel Xeon).", "a film's single points in VASP, in r²SCAN+rVV10, r²SCAN, PBEsol and the LDA, with Bader's charges by critic2, 4 runs (72 to 73 atoms): 1,402 to 2,044 s each on 16 vCPUs (AMD EPYC, Intel Xeon).", "a film's one-shot HSE06 single point in VASP, after one in r²SCAN+rVV10, 4 runs (72 to 73 atoms): 1,462 to 1,637 s each on 32 vCPUs (AMD EPYC).", "a crystal's single points in VASP, in r²SCAN+rVV10, r²SCAN, PBEsol and the LDA, with Bader's charges by critic2, 2 runs (5 to 12 atoms): 186 to 261 s each on 8 vCPUs (AMD EPYC).", "a crystal's one-shot HSE06 single point in VASP, after one in r²SCAN+rVV10, 3 runs (5 to 12 atoms): 135 to 313 s each on 8 vCPUs (AMD EPYC).", "a crystal's r²SCAN+rVV10 relaxation in VASP, with steps from PET-MAD (5 atoms): 461 s on 8 vCPUs (AMD EPYC).", "a crystal's single points in VASP, in r²SCAN+rVV10, r²SCAN, PBEsol and the LDA, with Bader's charges by critic2 (12 atoms): 176 s on 16 vCPUs (AMD EPYC).", "a molecule's r²SCAN+rVV10 relaxation in VASP, and its single points in the other functionals (3 atoms): 457 s on 16 vCPUs (AMD EPYC)."]}